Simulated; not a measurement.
{"formula": "RbAgMg2F6", "space_group": "P4/mmm", "property": "orbital make-up of the electronic states", "method": {"name": "r²SCAN, with Löwdin's projections of the states", "program": "our DFT code", "known_error": "In our tests on 61 crystals, our DFT code and VASP agreed within 0.05 eV on a centre and 1 point on a share nine times in ten, but another choice of orbitals often changes a share by 10 to 60% of itself, and typically moves a centre by 0.1 eV, or by 0.3 for an early metal's d and 0.7 for a metal's p."}, "notes": ["Our DFT code projects the states on free atoms' orbitals, made orthogonal by Löwdin's method, and our own script averages over energy, so counts and shares are approximate.", "A shell's centre is the mean energy of the middle 80% of its filled states, over all its element's atoms, and its marks are the means around their 10% and 90% points. Its count includes its share of the bonds, so a formally empty shell has one too.", "What a shell has below the lowest energy that is counted, as in the 2s bands of N, O and F, is left out, so its count can be short.", "Energies are from the valence-band top, and states are counted down to −12 eV, or −17 for Rb 4p. A shell may have gaps between its marks, so its centre is a mean and needn't be a level. Weight in a distant band can pull a mark far out, and the centre too.", "The shares of the highest filled and the lowest empty state are means over any states that are degenerate with them. Those within 0.3 eV can differ, since a flatter band nearby can outweigh that state.", "These states are calculated without spin–orbit coupling, which would split Rb 4p.", "The remaining notes are on the crystal's structure and ground state.", "r²SCAN puts Cu's and Ag's filled d levels too high, so such a compound's gap is typically 1 to 2 eV too narrow, and can close."], "caution": "Some of these results are doubtful; see the notes after them.", "values": {"filled_shells": {"Rb 4p": {"electrons_per_atom": 6.0, "centre_eV": -7.99, "lower_mark_eV": -8.2, "upper_mark_eV": -6.9}, "Ag 4d": {"electrons_per_atom": 10.0, "centre_eV": -0.3, "lower_mark_eV": -1.7, "upper_mark_eV": -0.1}, "F 2p": {"electrons_per_atom": 5.8, "centre_eV": -2.87, "lower_mark_eV": -4.2, "upper_mark_eV": -1.9}}, "shares_within_0.3_eV_of_the_valence_band_top_percent": {"Ag 4d": 87, "F 2p": 13}, "shares_within_0.3_eV_of_the_conduction_band_bottom_percent": {"F 2p": 8, "the rest": 92}, "shares_of_the_highest_filled_state_percent": {"Ag 4d": 82, "F 2p": 18}, "shares_of_the_lowest_empty_state_percent": {"F 2p": 6, "the rest": 94}}, "structure": {"cell": {"a": 3.987, "c": 7.964}, "sites": [["Rb", "1a", 0, 0, 0], ["Ag", "1b", 0, 0, 0.5], ["Mg", "2h", 0.5, 0.5, 0.2565], ["F", "1c", 0.5, 0.5, 0], ["F", "1d", 0.5, 0.5, 0.5], ["F", "4i", 0, 0.5, 0.2597]], "relaxed_in": "r²SCAN", "starting_structure": "a calculated one, made by putting other elements into a structure from the Materials Project or the Crystallography Open Database and relaxing it with the learned potential PET-OMat"}, "ground_state": {"method": "r²SCAN", "program": "our DFT code", "energy_above_hull_meV_per_atom": 11, "magnetic_order": "none"}, "notes_on_the_results": {"notes": ["The highest energy at which Rb 4p holds most of the states is −7.72 eV, and the next band begins 2.25 eV above that.", "The rest of the states lies in shells that aren't named, such as most elements' outer s, or in no orbital, as between the atoms. At the conduction-band bottom it is so large that the named shells are a poor description. Most metals' empty p shells aren't projected on, so their neighbours' counts and shares take in part of that weight."]}, "run_times": {"this_property": ["Our DFT code, r²SCAN single point with density of states (10 atoms, 196 k-points, 1,372-point k-mesh for the density of states): 5 s on 16 vCPUs (AMD EPYC)."]}}